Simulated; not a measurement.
{"material": "amorphous Hf₀.₅La₀.₅O₁.₅N₀.₁₇ on 4H-SiC", "family": "amorphous insulators on GaN and silicon carbide", "design": {"channel": "4H-SiC", "host": "La", "guest": "Hf", "share": 0.5, "nitrogen": 0.1}, "what": "one cell of amorphous Hf₀.₅La₀.₅O₁.₅N₀.₁₇", "formula": "Hf18La18N6O54", "method": "Quenched from the melt with the learned potential PET-MAD, which also gave the vibrations, and relaxed with its cell in r²SCAN (our DFT code). The gap with vibrations is from one snapshot, so its difference from the gap at rest is noisy. A gap is at Γ. It passes over one filled level for every 20 anions, and up to as many empty ones that are spread over fewer than ten atoms. The optical permittivity is from r²SCAN in VASP.", "check_against_measurements": {"summary": "Barriers for holes were compared with 18 photoemission values from three groups, mostly of simple oxides on GaN. A change of insulator within one group's values was 0.63 eV off, against 1.03 eV for predicting no change, but among the metal oxides alone it was hardly better than predicting no change. Barriers for electrons failed the same check (1.6 eV off, no better than no change), and oxynitrides, the interface's own dipole and the other properties are unchecked.", "properties": {"barrier for holes": {"bar": "missed, with an error in a change of 0.63 eV, where 0.5 was allowed and predicting no change gives 1.03", "least_change_taken_as_resolved": "0.65 eV"}}, "failed": {"barrier for electrons": "an error in a change of 1.63 eV, against a bar of 0.50 and 1.60 for predicting no change"}}, "known_limit": "Against 12 measured cases on GaN and SiC, ten of this method's conduction edges were within about 0.8 eV, as often high as low. MgO's was about 3 eV too low, and that of an oxide of Al and Ti 1.5 eV too high. So a change in the barrier for electrons between insulators was no better than predicting none.", "caveats": ["By our own rule, a cell is partly crystallised if its cations' strongest Bragg peak is over half a perfect crystal's. Glassy ones have 0.15 to 0.4 of it, and some lie between.", "The hybrid's gaps of these glasses can miss those of real films by about 2 eV either way. Silica's is 9.9 eV against a measured 8.9 (Afanas'ev and Stesmans, 2000), and MgO's barriers on GaN are 2.3 eV for holes and 0.1 for electrons, against a measured 1.2 and 2.8 (Supardan and colleagues, 2019)."], "quench_ps": 13.8, "partly_crystallised": false, "density_g_cm3": 7.473, "optical_permittivity_zz": 4.365, "gap_ev": {"r2scan": 3.534, "hse06": 4.415, "dielectric_dependent_pbe0": 4.99, "dielectric_dependent_pbe0_with_vibrations": 5.16}, "cations": {"Hf": {"anions_around": 5.833, "median_bond_angstrom": 2.095}, "La": {"anions_around": 6.722, "median_bond_angstrom": 2.476}}, "largest_force_left_ev_angstrom": 0.051, "structure_from_learned_potential": {"lattice_angstrom": [[11.383, 0.0, 0.0], [0.0, 11.383, 0.0], [0.0, 0.0, 11.383]], "sites_fractional": [["O", 0.2219, 0.9828, 0.8466], ["O", 0.0937, 0.6934, 0.2804], ["Hf", 0.1298, 0.0255, 0.51], ["Hf", 0.2196, 0.6189, 0.6397], ["O", 0.1467, 0.0677, 0.0661], ["La", 0.7869, 0.7342, 0.2522], ["O", 0.0471, 0.3596, 0.6926], ["O", 0.7372, 0.8214, 0.845], ["La", 0.5433, 0.2294, 0.0342], ["Hf", 0.5811, 0.9756, 0.2923], ["O", 0.8795, 0.6986, 0.4251], ["La", 0.8711, 0.2633, 0.0043], ["O", 0.7448, 0.9313, 0.6251], ["Hf", 0.3568, 0.4235, 0.2142], ["La", 0.3771, 0.8679, 0.6034], ["O", 0.0788, 0.6105, 0.5306], ["Hf", 0.7988, 0.5409, 0.4902], ["O", 0.4726, 0.0131, 0.7291], ["O", 0.0173, 0.2759, 0.1496], ["O", 0.8042, 0.1663, 0.6141], ["La", 0.3354, 0.9843, 0.0633], ["N", 0.978, 0.9193, 0.5102], ["La", 0.0094, 0.0747, 0.2245], ["Hf", 0.9633, 0.1963, 0.7123], ["La", 0.3225, 0.7888, 0.3102], ["O", 0.1988, 0.8649, 0.4516], ["Hf", 0.3528, 0.1274, 0.7626], ["O", 0.548, 0.5102, 0.7007], ["N", 0.4082, 0.9838, 0.2581], ["O", 0.5729, 0.1237, 0.3958], ["O", 0.5097, 0.8525, 0.4393], ["O", 0.9103, 0.0676, 0.0253], ["Hf", 0.0503, 0.7687, 0.1043], ["La", 0.4007, 0.6373, 0.0272], ["La", 0.6747, 0.3209, 0.6949], ["La", 0.1966, 0.2602, 0.021], ["O", 0.6345, 0.8399, 0.1756], ["Hf", 0.2071, 0.794, 0.8657], ["O", 0.3626, 0.8181, 0.9468], ["O", 0.5757, 0.6428, 0.9318], ["La", 0.7478, 0.9436, 0.0331], ["La", 0.3703, 0.166, 0.3585], ["Hf", 0.6344, 0.9401, 0.7603], ["La", 0.0362, 0.4774, 0.2066], ["O", 0.918, 0.6352, 0.1215], ["O", 0.1727, 0.6673, 0.0021], ["O", 0.7844, 0.5575, 0.8416], ["O", 0.6514, 0.3413, 0.9103], ["O", 0.8411, 0.4508, 0.6297], ["O", 0.3922, 0.5971, 0.2537], ["N", 0.3021, 0.6011, 0.8106], ["O", 0.9258, 0.8749, 0.1807], ["O", 0.735, 0.3423, 0.1449], ["O", 0.3742, 0.1525, 0.9351], ["La", 0.0957, 0.3792, 0.499], ["Hf", 0.0548, 0.0192, 0.9158], ["O", 0.0587, 0.1935, 0.8683], ["O", 0.6446, 0.0856, 0.159], ["La", 0.6911, 0.5029, 0.0221], ["O", 0.0053, 0.4353, 0.949], ["N", 0.0332, 0.8376, 0.9265], ["O", 0.1663, 0.1, 0.3603], ["O", 0.1871, 0.795, 0.6911], ["O", 0.3563, 0.2433, 0.1642], ["O", 0.9122, 0.4522, 0.3817], ["O", 0.6666, 0.4167, 0.484], ["O", 0.4489, 0.2675, 0.7183], ["O", 0.0599, 0.5973, 0.7761], ["O", 0.6511, 0.0539, 0.8963], ["O", 0.3384, 0.6812, 0.5229], ["O", 0.8522, 0.3025, 0.8046], ["O", 0.8527, 0.1293, 0.3532], ["O", 0.4883, 0.4442, 0.0806], ["O", 0.4649, 0.3631, 0.3434], ["O", 0.2054, 0.4046, 0.318], ["Hf", 0.1652, 0.5165, 0.9075], ["Hf", 0.0459, 0.7536, 0.4361], ["O", 0.2304, 0.4639, 0.0787], ["O", 0.2745, 0.0707, 0.6054], ["N", 0.2916, 0.4546, 0.5979], ["Hf", 0.8364, 0.0303, 0.4967], ["O", 0.7649, 0.6782, 0.6278], ["Hf", 0.6422, 0.6527, 0.7674], ["Hf", 0.9311, 0.4708, 0.7806], ["La", 0.7016, 0.2728, 0.3338], ["Hf", 0.3802, 0.4371, 0.7449], ["N", 0.5586, 0.7896, 0.6778], ["O", 0.2596, 0.3686, 0.8564], ["O", 0.6551, 0.6448, 0.4185], ["O", 0.9603, 0.0166, 0.7578], ["Hf", 0.6604, 0.7948, 0.5202], ["O", 0.0367, 0.1721, 0.5518], ["O", 0.7342, 0.9103, 0.3972], ["La", 0.9234, 0.815, 0.7297], ["La", 0.4767, 0.525, 0.4676], ["O", 0.2032, 0.85, 0.1508]]}, "structure_after_r2scan": {"lattice_angstrom": [[11.043, -0.157, 0.201], [-0.157, 11.491, -0.168], [0.201, -0.168, 11.673]], "sites_fractional": [["O", 0.2321, 0.9781, 0.8421], ["O", 0.0997, 0.7008, 0.28], ["Hf", 0.1325, 0.0243, 0.5061], ["Hf", 0.2124, 0.6144, 0.64], ["O", 0.1529, 0.0633, 0.0639], ["La", 0.7891, 0.7392, 0.2596], ["O", 0.0492, 0.3427, 0.6922], ["O", 0.7397, 0.8162, 0.8377], ["La", 0.5478, 0.2226, 0.0442], ["Hf", 0.5994, 0.9907, 0.2911], ["O", 0.8829, 0.6957, 0.422], ["La", 0.869, 0.2575, 0.0041], ["O", 0.7485, 0.9299, 0.6274], ["Hf", 0.3548, 0.4322, 0.2152], ["La", 0.37, 0.8709, 0.6085], ["O", 0.0725, 0.6085, 0.5296], ["Hf", 0.7991, 0.5444, 0.4935], ["O", 0.4828, 0.0243, 0.7199], ["O", 0.0129, 0.2759, 0.1464], ["O", 0.7914, 0.1598, 0.6319], ["La", 0.3475, 0.9814, 0.0547], ["N", 0.9806, 0.9129, 0.5097], ["La", 0.0046, 0.0807, 0.2221], ["Hf", 0.9603, 0.1868, 0.7204], ["La", 0.3416, 0.7979, 0.3096], ["O", 0.2112, 0.869, 0.4527], ["Hf", 0.3534, 0.1263, 0.7637], ["O", 0.5416, 0.5117, 0.6987], ["N", 0.424, 0.9944, 0.2481], ["O", 0.5771, 0.1391, 0.3903], ["O", 0.5086, 0.8621, 0.447], ["O", 0.9107, 0.0633, 0.0238], ["Hf", 0.0583, 0.7719, 0.1072], ["La", 0.3947, 0.6429, 0.033], ["La", 0.6663, 0.3208, 0.6975], ["La", 0.2026, 0.2609, 0.0213], ["O", 0.639, 0.8425, 0.1817], ["Hf", 0.21, 0.7872, 0.8635], ["O", 0.3707, 0.8161, 0.9359], ["O", 0.5752, 0.6441, 0.9312], ["La", 0.7527, 0.9278, 0.028], ["La", 0.3731, 0.1729, 0.3483], ["Hf", 0.6327, 0.9367, 0.7635], ["La", 0.0329, 0.4812, 0.2079], ["O", 0.9215, 0.6414, 0.1267], ["O", 0.1716, 0.6661, 0.9991], ["O", 0.7703, 0.54, 0.8213], ["O", 0.6399, 0.3301, 0.9105], ["O", 0.8671, 0.4502, 0.614], ["O", 0.3924, 0.6044, 0.2513], ["N", 0.2958, 0.6014, 0.8055], ["O", 0.9338, 0.8801, 0.1832], ["O", 0.7309, 0.3487, 0.1409], ["O", 0.3767, 0.1571, 0.9322], ["La", 0.0756, 0.3784, 0.499], ["Hf", 0.06, 0.0155, 0.9163], ["O", 0.0598, 0.1893, 0.8715], ["O", 0.6742, 0.0895, 0.1638], ["La", 0.6862, 0.4993, 0.0114], ["O", 0.9903, 0.4373, 0.9458], ["N", 0.038, 0.8367, 0.9342], ["O", 0.163, 0.1032, 0.3612], ["O", 0.1737, 0.7887, 0.6943], ["O", 0.3568, 0.251, 0.1623], ["O", 0.9, 0.4464, 0.3741], ["O", 0.6646, 0.4195, 0.4911], ["O", 0.4458, 0.2714, 0.7151], ["O", 0.0566, 0.5875, 0.775], ["O", 0.6304, 0.0297, 0.9163], ["O", 0.3356, 0.6807, 0.5266], ["O", 0.8463, 0.2963, 0.8063], ["O", 0.8574, 0.1374, 0.3667], ["O", 0.4849, 0.4541, 0.0798], ["O", 0.4614, 0.3728, 0.3368], ["O", 0.1947, 0.4129, 0.3186], ["Hf", 0.1576, 0.5154, 0.9089], ["Hf", 0.0546, 0.7511, 0.4372], ["O", 0.2237, 0.4669, 0.0806], ["O", 0.2658, 0.0713, 0.6142], ["N", 0.2843, 0.4523, 0.5963], ["Hf", 0.8441, 0.0368, 0.506], ["O", 0.764, 0.6777, 0.6259], ["Hf", 0.6372, 0.6546, 0.7668], ["Hf", 0.928, 0.4596, 0.7753], ["La", 0.7178, 0.2852, 0.3321], ["Hf", 0.3715, 0.4373, 0.7402], ["N", 0.5537, 0.7916, 0.681], ["O", 0.2535, 0.3725, 0.8597], ["O", 0.6517, 0.6481, 0.4239], ["O", 0.96, 0.0092, 0.7649], ["Hf", 0.6583, 0.8002, 0.5223], ["O", 0.0144, 0.1516, 0.554], ["O", 0.7389, 0.9169, 0.4025], ["La", 0.9283, 0.8131, 0.7208], ["La", 0.4709, 0.5255, 0.4709], ["O", 0.2292, 0.838, 0.1443]]}, "run_times": ["r²SCAN and HSE06 on the channel's crystal in our DFT code (8 atoms): 8 s on 16 vCPUs (Intel Xeon).", "melt, quench and vibrations of the glass with PET-MAD, 6 runs (96 atoms): 1,494 to 1,946 s each on 4 vCPUs (AMD EPYC).", "r²SCAN relaxation of the glass in our DFT code, 6 runs (96 atoms): 214 to 1,687 s each on 16 vCPUs (Intel Xeon).", "levels of the glass in our DFT code, once with HSE06 and twice with dielectric-dependent PBE0, 6 runs (96 atoms): 735 to 1,010 s each on 16 vCPUs (Intel Xeon).", "melt and quench of the insulator on the channel with PET-MAD, 10 runs (270 atoms): 525 to 1,299 s each on 16 vCPUs (AMD EPYC, Intel Xeon).", "r²SCAN relaxation of the stack in our DFT code, 10 runs (366 atoms): 244 to 863 s each on 16 vCPUs (Intel Xeon)."]}